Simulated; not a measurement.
{"formula": "YMgGa", "space_group": "P-62m", "property": "electric field gradients and quadrupole couplings", "method": {"name": "r²SCAN", "program": "dft", "known_error": "In our tests on 74 crystals, 83 quadrupole couplings of various elements lay typically 10% from the measured ones, and within 25% four times in five, though small ones can be far off."}, "notes": ["The gradients are for atoms at rest. Vzz is the tensor's principal value of largest size. A coupling is the size of eQVzz/h, for the isotope's tabulated quadrupole moment Q (Stone, IAEA, INDC(NDS)-0833, 2021). A site's number counts its element's sites in the structure's order."], "caution": "Some of these results are doubtful; see the notes after them.", "structure": {"cell": {"a": 7.268, "c": 4.424}, "sites": [["Y", "3f", 0.4259, 0, 0], ["Mg", "3g", 0.7569, 0, 0.5], ["Ga", "1a", 0, 0, 0], ["Ga", "2d", "1/3", "2/3", 0.5]], "relaxed_in": "r²SCAN", "starting_structure": "a measured one from the Crystallography Open Database"}, "values": {"sites": {"Y": {"Vzz_1e21_V_per_m2": 6.26, "asymmetry": 0.89}, "Mg": {"Vzz_1e21_V_per_m2": -0.33, "asymmetry": 0.86, "isotope": "25Mg", "quadrupole_coupling_size_MHz": 1.6, "highest_NQR_line_MHz": 0.432}, "Ga1": {"Vzz_1e21_V_per_m2": -1.85, "asymmetry": 0.0, "Vzz_axis": "along c", "isotope": "69Ga", "quadrupole_coupling_size_MHz": 7.66, "highest_NQR_line_MHz": 3.83}, "Ga2": {"Vzz_1e21_V_per_m2": -4.39, "asymmetry": 0.0, "Vzz_axis": "along c", "isotope": "69Ga", "quadrupole_coupling_size_MHz": 18.2, "highest_NQR_line_MHz": 9.08}}}, "ground_state": {"method": "r²SCAN", "program": "dft", "energy_above_hull_meV_per_atom": 0, "magnetic_order": "none"}, "notes_on_the_results": {"notes": ["By Löwdin's projections, Ga1's p orbital along the axis of Vzz holds 1.25 electrons, and the two across it 1.11 each on average; Ga2's p orbital along the axis of Vzz holds 1.06 electrons, and the two across it 1.05 each on average. These counts move charge from anions to cations, so they compare only between sites with like neighbours, and to about 0.03 electron. So small an imbalance says little about the gradient.", "At Y and Mg, a coarser mesh of k-points may change the gradient by up to a quarter, or by 0.04 × 10²¹ V/m² where it is small.", "Where the asymmetry is near 1, Vzz's sign and axis say little."]}, "run_times": {"this_property": ["r²SCAN single point with electric field gradients (9 atoms, 2,736 k-points): 10 s on 16 vCPUs (AMD EPYC).", "r²SCAN single point with electric field gradients (9 atoms, 1,215 k-points): 41 s on 4 vCPUs (Intel Xeon).", "r²SCAN single point (9 atoms, 539 k-points): 31 s on 4 vCPUs (Intel Xeon).", "Together these used 7.5 vCPU-minutes."]}}